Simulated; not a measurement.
{"formula": "Eu2SiS4", "space_group": "P2_1/m", "property": "refractive index and optical absorption", "method": {"name": "r²SCAN by independent particles, moved to HSE06's gap, without excitons, local fields, phonons or spin–orbit coupling", "program": "dft", "known_error": "We have no test on magnets, and in our tests on 54 other crystals with direct gaps over 1.2 eV, it missed the refractive index measured below the gap by 3% on average."}, "notes": ["The onsets share the error of HSE06's gap. In our tests on three rock-salt chalcogenides of divalent europium, HSE06's gap was 1 to 1.5 eV narrower than the measured one, and we have no test on its other compounds.", "Coordinates of k are in the reciprocal axes of the conventional cell.", "The remaining notes are on the crystal's structure and ground state.", "r²SCAN can make the volume of a compound of divalent Eu 5% too small.", "r²SCAN puts europium's filled 4f states too high, so the real gap may be much wider than r²SCAN's.", "r²SCAN can choose the wrong magnetic order, or give one to a crystal that really has none."], "caution": "Some of these results are doubtful; see the notes after them.", "values": {"refractive_index_at_long_wavelengths": 2.27, "electronic_permittivity": 5.14, "refractive_index_at_589_nm": 2.57, "refractive_index_at_589_nm_by_polarisation": {"along b": 2.44, "nearly perpendicular to the bc plane": 2.45, "at 5° from c": 2.82}, "birefringence_at_long_wavelengths": 0.127, "birefringence_at_589_nm": 0.381, "abbe_number": null, "onset_of_direct_absorption_at_1_per_μm_eV": 2.08, "onset_above_band_gap_eV": 0.08, "onset_of_direct_absorption_at_10_per_μm_eV": 3.19, "direct_absorption_at_589_nm_per_μm": 1.8, "efficiency_of_an_ideal_solar_cell_0.5_μm_thick_by_direct_absorption_percent": 20.2}, "structure": {"cell": {"a": 6.547, "b": 6.584, "c": 8.09, "beta": 108.09}, "sites": [["Eu", "2e", 0.2175, 0.25, 0.0503], ["Eu", "2e", 0.2713, 0.25, 0.5693], ["Si", "2e", 0.7762, 0.25, 0.2012], ["S", "2e", 0.5821, 0.25, 0.3685], ["S", "2e", 0.6067, 0.25, 0.9317], ["S", "4f", 0.009, -0.0003, 0.7391]], "relaxed_in": "r²SCAN", "starting_structure": "a measured one from the Crystallography Open Database"}, "ground_state": {"method": "r²SCAN", "program": "dft", "energy_above_hull_meV_per_atom": 0, "magnetic_order": "ferromagnetic"}, "notes_on_the_results": {"notes": ["Every transition is moved up by 1.73 eV, which makes the least direct gap 2.04 eV, as in HSE06. The band gap in HSE06 is 2.00 eV, and without phonons nothing is absorbed between the two.", "The transition across r²SCAN's least direct gap, at the zone-boundary point k = (0.5, 0, 0), is weak: its Kane energy 2|p|²/m is 0.03 eV, as a mean over polarisations. No transition at that point up to 3.0 eV higher has a mean Kane energy of 1 eV.", "Some polarisation reaches 1 per μm at 2.05 eV, and at 2.15 eV all of them do, a spread of 0.10 eV. The first polarisation lies along b and the last nearly perpendicular to the bc plane, 90° apart.", "Up to 9 eV, the mean ε₂, smoothed, has a peak of 2.2 at 3.5 eV.", "Light of 589 nm lies above the direct gap, so the index there is the real part of a complex one, which we haven't tested and which can change fast with the wavelength. The mean index rises by 0.0146 from 656 to 486 nm, for an Abbe number of 108.0, which doesn't count, since the crystal absorbs at or near those wavelengths.", "Sunlight (AM1.5G) offers 14.6 mA/cm² above the band gap of 2.00 eV, of which a film 500 nm thick on a mirror, with no reflection at its front, absorbs 12.9. With only the radiative loss of a perfect absorber with that gap, a film's efficiency would be 20.2%. That is as uncertain as the absorption near the edge.", "The shift exceeds the gap that it corrects, so the strength of the absorption near the edge is uncertain. Where that absorption is strong, the index is uncertain too, even at long wavelengths. In a magnet one shift for all transitions is crude, and those within an ion's own shell, which colour many such crystals, are missing. r²SCAN misplaces the f levels of Eu, so the transitions from or to them are unreliable."]}, "run_times": {"this_property": ["HSE06 single point with band energies (14 atoms, 24 k-points, bands at 4 k-points, spin-polarised): 28 s on 16 vCPUs (AMD EPYC).", "r²SCAN single point with independent-particle optics, 2 runs (14 atoms, 120 k-points, spin-polarised): 30 s (1 k-point for the optics, 66 empty bands) and 6.7 min (110 empty bands) on 16 vCPUs (AMD EPYC).", "Together these used 2.0 vCPU-hours."]}}